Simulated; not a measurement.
{"formula": "Fr2CuScCl6", "space_group": "Fm-3m", "property": "effective masses", "method": {"name": "r²SCAN+rVV10 without spin–orbit coupling or phonons, as the bare bands' conductivity masses, averaged over each edge's carriers at 300 K", "program": "The DFT code and BoltzTraP2 26.3.1"}, "notes": ["The distance to the next band is the least at one k-point, among the states within 0.1 eV of the edge.", "Spin–orbit coupling on its heavy atoms can change the masses markedly.", "Spin–orbit coupling splits a degenerate valence top, and in our tests on nine cubic crystals made the holes' density-of-states mass 1.8 times lighter.", "The remaining notes are on the crystal's structure and ground state.", "Nearly all the compounds of Fr from which the hull is built are copies of like elements' compounds, so a missing competing phase is likelier than usual.", "r²SCAN binds monovalent Cu in halides too weakly against divalent Cu and the metal, by 0.3 to 0.5 eV for each Cu atom in our tests against measurement. So it makes the real CuCl, CuBr and CuI unstable, and halides with less Cu too stable.", "r²SCAN+rVV10 puts Cu's and Ag's filled d levels too high, so such a compound's gap is typically 1 to 2 eV too narrow, and can close."], "caution": "Some of these results are doubtful; see the notes after them.", "values": {"electron_mass_mₑ": 8.3, "electron_density_of_states_mass_mₑ": 22, "effective_density_of_conduction_states_at_300_K_per_cm3": 2.6e+21, "conduction_bottom_at": "X", "distance_to_the_next_conduction_band_eV": 0.0, "hole_mass_mₑ": 2.8, "hole_density_of_states_mass_mₑ": 15, "effective_density_of_valence_states_at_300_K_per_cm3": 1.4e+21, "valence_top_at": "L", "distance_to_the_next_valence_band_eV": 0.0}, "structure": {"cell": {"a": 10.168}, "sites": [["Fr", "8c", 0.25, 0.25, 0.25], ["Cu", "4a", 0, 0, 0], ["Sc", "4b", 0.5, 0.5, 0.5], ["Cl", "24e", 0.2528, 0, 0]], "relaxed_in": "r²SCAN+rVV10", "starting_structure": "a guess, made by putting other elements into another crystal's structure, with its cell estimated from like compounds, by learned potentials and a fit to DFT's volumes"}, "ground_state": {"method": "r²SCAN+rVV10", "program": "dft", "energy_above_hull_meV_per_atom": 32, "magnetic_order": "none"}, "notes_on_the_results": {"notes": ["Two bands meet at the valence top, to within 5 meV.", "HSE06 puts the conduction bottom at Γ, so the electrons' masses may differ from these.", "The gap of these bands, 2.08 eV, is well under HSE06's with spin–orbit coupling, 3.75, so their edges may be other states than the real ones, or have other shapes."], "on_the_method": {"known_error": "We have no test on bands as narrow as its electrons', whose masses depend strongly on the functional, and whose real carriers often hop as small polarons."}}, "run_times": {"this_property": ["r²SCAN+rVV10 single point with band energies, 2 runs (10 atoms, 4×4×4 k-mesh): 12 s (bands at 16 k-points) and 30 s (bands at 2 k-points) on 4 vCPUs.", "r²SCAN+rVV10 single point with band energies, 4 runs (10 atoms, 4×4×4 k-mesh): from 13 s (bands at 96 k-points) to 41 s (bands at 320 k-points) on 16 vCPUs (Intel Xeon), summing to 1.8 min.", "BoltzTraP2, band interpolation and Boltzmann transport (10 atoms, 8 bands, 261 irreducible k-points): 8 s on 4 vCPUs (AMD EPYC).", "Together these used 32 vCPU-minutes."]}}